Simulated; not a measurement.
{"formula": "TeO2", "space_group": "Fdd2", "property": "point defect", "of": {"defect": "Nb on Te's site"}, "method": {"name": "r²SCAN supercell at one k-point, searched from several starting structures in PBEsol, corrected for its size, and set against HSE06's band edges", "program": "VASP 6.6.1, with our DFT code for the band edges and the permittivity, and pydefect 0.10.1 for the correction"}, "notes": ["Charges from +1 to −3 were calculated, in a supercell of 54 atoms whose images lie 10.0 Å apart. There, at one mean-value k-point, away from Γ, VASP relaxed 22 defect structures with PBEsol, and then, with r²SCAN, the best at each charge that the defect held. A relaxation stops, often at its first step in the second functional, once it is predicted to gain under 4 meV more in the first or 8 meV in the second, and that gain is counted. One that runs out of steps may have up to 50 meV left. The size correction (after Kumagai and Oba) uses a static permittivity of 5 to 28 by axis.", "The band edges are HSE06's, by our DFT code, 4.4 eV apart. Aligned by the mean electrostatic potential, HSE06's valence-band top lies 0.55 eV below r²SCAN's, and its conduction-band bottom 0.31 eV above r²SCAN's, whose gap is 3.54 eV with the supercell's settings. These values leave out spin–orbit coupling, which narrows the ground state's gap by 0.04 eV. Unless it is said below, a deep level stays put while those edges move, so its depth changes by that edge's shift.", "Only the nearest neighbours are listed, so longer bonds may be left out.", "The remaining notes are on the crystal's structure and ground state.", "The gap in r²SCAN is typically 20 to 30% too narrow, by our tests."], "caution": "Some of these results are doubtful; see the notes after them.", "values": {"stable_charges": null, "transition_levels": null}, "structure": {"cell": {"a": 8.207, "b": 10.389, "c": 4.496}, "sites": [["Te", "8a", 0, 0, 0], ["O", "16b", 0.1015, 0.1879, 0.9641]], "relaxed_in": "r²SCAN", "starting_structure": "a calculated one from the Alexandria database"}, "ground_state": {"method": "r²SCAN", "program": "our DFT code", "energy_above_hull_meV_per_atom": 15, "magnetic_order": "none"}, "notes_on_the_results": {"notes": ["The defect's levels aren't settled, since at a charge of −3 the whole cell rearranged. Started from the same rearrangement, the perfect supercell gains nothing that matters in PBEsol, so the rearrangement is the defect's own, and reaches too far for this cell.", "The study goes on without counting those runs of the defect, so none of the numbers below is settled. As the Fermi level rises through the gap, the defect's charge goes from +1 to −1, then −3. (+1/−1) lies 2.68 eV above the valence-band top and 1.72 eV below the conduction-band bottom. It takes more than one electron at once (negative U), and there the charge 0 lies 0.38 eV higher. (−1/−3) lies 3.60 eV above the valence-band top and 0.80 eV below the conduction-band bottom. It takes more than one electron at once, but there the charge −2 lies 0.03 eV higher, so near that a negative U isn't shown. A missing state could only deepen the donor level.", "At a charge of +1, it has 5 O at 1.83 to 2.22 Å, where Te had 4 O at 1.89 to 2.13 Å, and lies 0.3 Å off the site, and one O atom has moved 1.1 Å towards the defect's site. At a charge of −1, it has 5 O at 1.83 to 2.05 Å, where Te had 4 O at 1.89 to 2.13 Å, and one O atom has moved 1.7 Å towards the defect's site. At a charge of −3, it has 5 O at 1.90 to 2.07 Å, where Te had 4 O at 1.89 to 2.13 Å, and lies 0.5 Å off the site, and one O atom has moved 1.5 Å towards the defect's site.", "Formation energy, not settled: 2.44 eV with the Fermi level in mid-gap (0.24 eV at the valence-band top and −0.40 eV at the conduction-band bottom), under the conditions of growth that favour the defect most, with chemical potentials, counted from the elements at 0 K, of −6.41 eV for Nb and 0.00 eV for Te, in equilibrium with elemental Te and solid Nb₂Te₄O₁₃ from the Materials Project. Where the energy is below zero, the defect would form until it had moved the Fermi level.", "At a charge of −1 the defect can capture a hole from the valence-band top, which frees 2.29 eV. Its luminescence isn't settled, since its levels aren't, so these numbers are only for information. The atoms then move, by 6.8 amu^½ Å in mass-weighted distance, and give 0.78 eV to phonons, so the emission peaks at 1.51 eV. Of that relaxation, 0.25 eV is the correction for the cell's size, mostly for the ions' polarisation beyond it. The motion and its forces are only those within the cell. By the forces that set off that motion, the phonons' mean energy is 51 meV, and so the Huang–Rhys factor is 15. That makes the band 0.47 eV wide at half its height in the cold, and 0.54 eV at 300 K. The two states' parabolas cross 0.73 eV up, which is the classical barrier to capture without light. Any error in HSE06's gap passes into these energies. This capture is at the level (0/−1), 2.29 eV above the valence-band top and 2.11 eV below the conduction-band bottom. That isn't among the levels above, since the state at a charge of 0 misses being stable by 0.38 eV where it comes nearest. In that state, with one unpaired electron and 62% of the atoms' spin on one Te, it has 5 O at 1.83 to 2.02 Å, where Te had 4 O at 1.89 to 2.13 Å, and lies 0.3 Å off the site, and one O atom has moved 1.4 Å towards the defect's site.", "At a charge of −1 and −3 at least one starting structure didn't settle, or rearranged the whole cell, and is left out. Where Nb has a partly filled d or f shell, its levels are less sure, since r²SCAN misplaces such a shell.", "These further numbers aren't settled. Another state at a charge of −3 isn't counted, since the whole cell rearranged. If it is counted, then by r²SCAN's own states, at +1, 0, −1, −2 and −3, (−1/−3) lies 0.97 eV below the conduction-band bottom.", "The remaining notes are on the crystal's structure and ground state.", "The crystal lies 15 meV per atom above another structure of this formula, a measured one (COD 1520934) in space group P2_12_12_1.", "Another structure of this formula, a measured one (COD 1530871) in space group P4_32_12, lies 14 meV per atom below the crystal."], "on_the_method": {"known_error": "Twenty donors' levels were 0.15 eV from measured ones on average, but the seven deeper than 0.1 eV were 0.4 off and the worst 1.4; formation energies were 0.5 eV off for Schottky and Frenkel pairs, nearly all in halides, and a like calculation of neutral oxygen vacancies was 0.8 eV off."}}, "run_times": {"this_property": ["Our DFT code, r²SCAN single point (6 atoms, 5×5×5 k-mesh): 5 s on 4 vCPUs (AMD EPYC).", "Our DFT code, HSE06 single point with band energies (6 atoms, 75 k-points, bands at 3 k-points): 23 s on 16 vCPUs (AMD EPYC).", "Our DFT code, r²SCAN single point with band energies (6 atoms, 7×7×7 k-mesh, bands at 4 k-points): 8 s on 4 vCPUs (AMD EPYC).", "Our DFT code, r²SCAN DFPT Γ-point phonons, permittivity and Born charges with their ground state (6 atoms, 5×5×5 k-mesh, further k-points of its own for the field's response): 11 s on 16 vCPUs (AMD EPYC).", "pydefect, finite-size charge corrections, 26 runs: 2 to 3 s each on 4 vCPUs, summing to 53 s.", "Its runs, timed or not, include those on the perfect crystal, and any on an element, but not those behind its hull of competing phases."]}}